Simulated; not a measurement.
{"formula": "Ba6NiAgAu2", "space_group": "R3", "property": "Bader charges", "method": {"name": "r²SCAN, with Bader's analysis of the density", "program": "our DFT code", "known_error": "In our tests on over 100 crystals, our DFT code's and VASP's mean charges of an element differed by 0.01 e in the median, and by about 0.3 e at most, in perchlorates, where our DFT code's match a calculation with all the electrons."}, "notes": ["A Bader charge is not an oxidation state: in a salt it's usually smaller, and in an alloy it also counts how the atoms share the space.", "Our own script averages the atoms' charges, and gives any maximum of the density on a bond between two like atoms of a non-metal or metalloid to those atoms.", "Electrons between the atoms, as in an electride, count as an atom's unless the density has a maximum there.", "The values leave out spin–orbit coupling."], "structure": {"cell": {"a": 8.082, "c": 22.736}, "sites": [["Ba", "9b", -0.0006, 0.3183, 0], ["Ba", "9b", 0.0236, 0.6715, 0.8265], ["Ni", "3a", 0, 0, 0.0782], ["Ag", "3a", 0, 0, 0.5795], ["Au", "3a", 0, 0, 0.2533], ["Au", "3a", 0, 0, 0.7454]], "relaxed_in": "r²SCAN", "starting_structure": "a calculated one from the Alexandria database"}, "values": {"mean_charges_e": {"Ba": 0.99, "Ni": -1.61, "Ag": -1.28, "Au": -1.52}, "mean_basin_volumes_Å3": {"Ba": 40.1, "Ni": 41.8, "Ag": 49.0, "Au": 48.6}}, "ground_state": {"method": "r²SCAN", "program": "our DFT code", "energy_above_hull_meV_per_atom": 76, "magnetic_order": "none"}, "run_times": {"this_property": ["Our DFT code, r²SCAN single point with Bader charges (10 atoms, 6×6×6 k-mesh): 27 s on 16 vCPUs (AMD EPYC)."]}}